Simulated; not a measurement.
{"formula": "LaOCl", "space_group": "P4/nmm", "property": "the gap in a hybrid whose exact exchange follows the crystal's screening at every distance", "method": {"name": "a range-separated dielectric-dependent hybrid, starting from the crystal as relaxed in r²SCAN", "program": "dft", "run_in": "DD-RSH-CAM with spin–orbit coupling", "in_general": "DD-RSH-CAM (Chen et al., 2018, Phys. Rev. Materials 2, 073803) has full exact exchange at short range, and at long range a share 1/ε∞, by r²SCAN. Elements beyond Ni bring spin–orbit coupling, except beside some lanthanides. Zero-point motion is omitted. On 37 semiconductors without O or Cu, at measured cells, its mean error was 0.16 eV, and plain HSE06's 0.22. Many oxides' gaps are 0.5 to 1 eV too wide. The DFT code gives the permittivity, the screening and the levels. Our own scripts fit the range, and find the band edges, taking levels between the k-mesh's points from a like hybrid of shorter range."}, "notes": ["The DFT code calculated the crystal as relaxed in r²SCAN, with no atom moved, and made its orbitals self-consistent in the dielectric-dependent hybrid DD-RSH-CAM. Here its share of exact exchange falls from 100% at short range to 24.8% at long range, and the rest is PBE's. The share is half way down when two electrons are 0.34 Å apart."], "values": {"band_gap_by_DD-RSH-CAM_in_eV": 6.93, "excess_of_the_least_direct_gap_over_the_band_gap_by_DD-RSH-CAM_in_eV": 0, "electronic_permittivity_by_r²SCAN": 4.04, "inverse_range_of_the_screening_in_Å⁻¹": 1.39}, "structure": {"origin_choice": 2, "cell": {"a": 4.119, "c": 6.947}, "sites": [["La", "2c", 0.25, 0.25, 0.1744], ["O", "2a", 0.75, 0.25, 0], ["Cl", "2c", 0.25, 0.25, 0.6317]], "relaxed_in": "r²SCAN", "starting_structure": "a measured one from the Crystallography Open Database"}, "notes_on_the_results": {"notes": ["The share at long range is the inverse of the electronic permittivity, which by perturbation theory in r²SCAN is 4.04, the mean of the principal values 3.88, 4.12 and 4.12.", "The inverse range, μ = 1.39 Å⁻¹, is fitted to the screening, as calculated at 476 wavevectors in the random-phase approximation on r²SCAN's bands.", "Band gap in DD-RSH-CAM, with spin–orbit coupling: 6.93 eV, direct, at Γ. Without the coupling the band gap is 7.00 eV."]}, "run_times": {"this_calculation": ["r²SCAN DFPT permittivity and Born charges with their ground state (6 atoms, 72 k-points, further k-points of its own for the field's response): 7 s on 4 vCPUs (AMD EPYC).", "RPA@r²SCAN dielectric matrix at one q-point with its ground state (6 atoms, 4 k-points, 1,058 empty bands, 150 eV screening cutoff): 12 s on 16 vCPUs (Intel Xeon).", "DD-RSH-CAM single point (6 atoms, 75 k-points): 10 s on 16 vCPUs (AMD EPYC).", "DD-RSH-CAM's screened stand-in single point with band energies (6 atoms, 75 k-points, bands at 7 k-points): 26 s on 16 vCPUs (AMD EPYC).", "r²SCAN+SOC single point with band energies (6 atoms, 75 k-points, with a search for the band edges over many further k-points): 6 s on 16 vCPUs (Intel Xeon).", "DD-RSH-CAM+SOC single point (6 atoms, 75 k-points): 91 s on 16 vCPUs (AMD EPYC).", "Together these used 39 vCPU-minutes."]}}